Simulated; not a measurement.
{"formula": "Cs3Y2PaSe6", "space_group": "C2/m", "property": "band gap", "method": {"name": "HSE06, without phonons or spin–orbit coupling", "program": "dft", "known_error": "In our tests HSE06 left no gap in two magnets that are measured to have one of about 1 eV or more."}, "notes": ["The calculation keeps the crystal's symmetry, so it could miss a gap that needs orbitals or charges to order, or atoms to pair.", "The remaining notes are on the crystal's structure and ground state.", "Few compounds of Pa have been made, so a missing competing phase is likelier than usual.", "A partly filled 5f shell has several states in r²SCAN, and a calculation can end in one that is up to 0.1 eV per atom above the lowest, with another gap and another ranking of the magnetic orders.", "r²SCAN puts the filled 5f levels of protactinium too high and the empty ones too low, which can close a gap.", "r²SCAN+rVV10 can give a metal moments that are too large, or that the real one lacks, and can choose the wrong order."], "caution": "The crystal's structure or ground state is in some doubt; see the notes after the results.", "values": {"band_gap_eV": 0.0}, "structure": {"cell": {"a": 7.313, "b": 12.662, "c": 8.692, "beta": 106.28}, "sites": [["Cs", "2a", 0, 0, 0], ["Cs", "4g", 0, 0.3332, 0], ["Y", "4h", 0, 0.1673, 0.5], ["Pa", "2d", 0, 0.5, 0.5], ["Se", "4i", 0.2277, 0, 0.6887], ["Se", "8j", 0.2307, 0.3328, 0.689]], "relaxed_in": "r²SCAN+rVV10", "starting_structure": "a calculated one from the Alexandria database"}, "ground_state": {"method": "r²SCAN+rVV10", "program": "dft", "energy_above_hull_meV_per_atom": 16, "band_gap_eV": 0.0, "band_gap_with_spin_orbit_eV": 0.0, "magnetic_order": "antiferromagnetic"}, "notes_on_the_results": {"notes": ["The remaining notes are on the crystal's structure and ground state.", "The ground state's moments on protactinium are the spins alone, without the orbital moments that spin–orbit coupling brings. The real moments on protactinium, and their order, may be quite different, or they may vanish."]}, "run_times": {"this_property": ["HSE06 single point with band energies, 2 runs (24 atoms, 16 k-points, bands at 8 k-points, spin-polarised): 20 to 34 min each on 32 vCPUs (Intel Xeon).", "PBEsol+U single point, 3 runs (24 atoms, 4 k-points, spin-polarised): 57 s to 16 min each on 4 vCPUs (Intel Xeon), summing to 18 min.", "PBEsol+U search for the lowest filling of the orbitals (24 atoms, 4 k-points, spin-polarised, light settings): 2.0 min on 4 vCPUs (Intel Xeon).", "Together these used 30 vCPU-hours."]}}